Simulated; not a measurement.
{"formula": "Ba4Sb2O", "space_group": "I4/mmm", "property": "surface energy and band edges", "of": {"face": "(1 0 1)", "terminations": ["BaO, with Ba at 0.86 Å beneath it as cut", "Ba, with Sb at 0.97 Å beneath it as cut"]}, "method": {"name": "r²SCAN+rVV10 on a slab, with HSE06 for the band edges that are marked so", "program": "dft", "known_error": "We haven't tested such a face's values against measurement."}, "notes": ["The cut breaks 12.1 Ba–Sb (3.63 to 3.76 Å) and 4.0 Ba–O (2.62 to 3.11 Å) bonds per nm², for the two new faces together.", "The slab's two sides differ, so its energy and stress are their means, and any pair of numbers is in the order of the terminations.", "The slab is bare and stoichiometric. A learned potential (PET-OMat) chose its cut and starting positions, from which r²SCAN+rVV10 relaxed it, with its middle held. A reconstruction may have been missed.", "The remaining notes are on the crystal's structure and ground state.", "Without spin–orbit coupling, a narrow gap in r²SCAN+rVV10 of a compound of Sb, Te, Hg or Tl can be too wide as well as too narrow.", "With spin–orbit coupling a gap in r²SCAN+rVV10 is usually too narrow, so it needn't be nearer the real one than the gap without."], "values": {"mean_surface_energy_J_per_m2": 0.62, "ionisation_energy_eV": null, "electron_affinity_eV": null, "mean_tensile_surface_stress_averaged_over_directions_N_per_m": 0.3, "outer_atoms_move_out_from_slab_middle_A": [{"Ba": -0.01, "O": -0.24}, {"Ba": -0.46}]}, "structure": {"cell": {"a": 5.247, "c": 18.236}, "sites": [["Ba", "4c", 0, 0.5, 0], ["Ba", "4e", 0, 0, 0.1704], ["Sb", "4e", 0, 0, 0.3623], ["O", "2a", 0, 0, 0]], "relaxed_in": "r²SCAN+rVV10", "starting_structure": "a calculated one from the Materials Project", "slab": {"atoms": 28, "thickness_A": 20.2, "surface_cell": {"a": 5.25, "b": 9.84, "gamma": 105.5}}}, "ground_state": {"method": "r²SCAN+rVV10", "program": "dft", "energy_above_hull_meV_per_atom": 0, "magnetic_order": "none"}, "notes_on_the_results": {"notes": ["Once relaxed, the slab seems to have an electric field inside, which tilts its levels from one face to the other. So its levels are unreliable, and aren't given as values.", "The values leave out spin–orbit coupling, which takes the crystal's gap from 0.91 to 0.72 eV, and can move both band edges.", "Another cut of this face gives 0.63 J/m²."]}, "run_times": {"this_property": ["The learned potential PET-OMat, first guess at the structure, which DFT may not use (7 atoms): 9 s on 4 vCPUs (AMD EPYC).", "The learned potential PET-OMat, screening and relaxations of candidate slabs, 3 runs (at most 128 atoms): from 47 s (1 face) to 3.1 min (14 faces) on 16 vCPUs (Intel Xeon), summing to 4.8 min.", "r²SCAN+rVV10 relaxation in a fixed cell, 10 runs (cell with vacuum): from 13 s (14 atoms, 25 k-points, 5 steps) to 2.8 min (84 atoms, 6 k-points, 6 steps) on 16 vCPUs (AMD EPYC), summing to 13 min.", "r²SCAN+rVV10 single point, 6 runs: from 16 s (14 atoms, 16 k-points, cell with vacuum) to 43 s (21 atoms, 8 k-points, cell with vacuum) on 4 vCPUs (AMD EPYC), summing to 2.7 min.", "r²SCAN+rVV10 single point, 13 runs: from 9 s (14 atoms, 81 k-points) to 2.0 min (84 atoms, 9 k-points, cell with vacuum) on 16 vCPUs (AMD EPYC), summing to 11 min.", "r²SCAN+rVV10 single point with band energies, 5 runs (cell with vacuum): from 27 s (21 atoms, 36 k-points, bands at 17 k-points) to 3.2 min (84 atoms, 9 k-points, bands at 14 k-points) on 16 vCPUs (AMD EPYC), summing to 9.0 min.", "r²SCAN+rVV10 single point with band energies, 2 runs (7 atoms, bands at 1 k-point): 10 s (75 k-points) and 10 s (72 k-points) on 4 vCPUs (AMD EPYC).", "HSE06 single point with band energies (7 atoms, 75 k-points, bands at 3 k-points): 22 s on 16 vCPUs (AMD EPYC).", "HSE06 single point, 2 runs (cell with vacuum): 2.4 min (14 atoms, 16 k-points) and 8.9 min (21 atoms, 8 k-points) on 16 vCPUs (AMD EPYC).", "HSE06 single point, 2 runs (4 k-points, cell with vacuum): 24 min (42 atoms) and 3.7 h (56 atoms) on 32 vCPUs (AMD EPYC).", "Together these used 144 vCPU-hours.", "These runs were for 5 cuts of its faces together."]}}